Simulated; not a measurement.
{"material": "amorphous ErTaO₄ on monolayer WS₂", "family": "amorphous insulators on monolayer channels", "design": {"channel": "WS2", "host": "Ta", "guest": "Er", "share": 0.5, "nitrogen": 0}, "what": "one periodic stack of amorphous ErTaO₄ and monolayer WS₂, with two interfaces", "formula": "Er18Ta18W12H8O76S24", "method": "A stack is periodic, with one perfect trigonal prismatic sheet of 12 formula units between the two faces of a film of the insulator. The film was melted and quenched alone by the learned potential PET-MAD, with every mass set to 25 u, and four hydrogens on each face, which extra anions balance (two H₂O in an oxide). Restraints kept it within 21 Å, the anions apart, and each hydrogen on an anion near its face. That potential, with D3's dispersion, laid the sheet on the film and set the stack's height. Then r²SCAN+rVV10 relaxed its atoms for up to about eight steps at Γ, and r²SCAN at one other k-point lined up the sheet and the film's middle by the potentials at their atoms. The insulator's edges are medians over 6 cells of the glass alone, which PET-MAD quenched and r²SCAN relaxed. They are from PBE0 with 1/ε∞ of exact exchange, in one snapshot of PET-MAD's zero-point and 300 K vibrations. The sheet is cut from the 2H crystal, as r²SCAN+rVV10 relaxes that. Its edges are the free sheet's in HSE06, each moved as spin–orbit coupling moves r²SCAN's. The code is our DFT code, but for the crystal, the spin–orbit shifts and the glass's ε∞, which are VASP's.", "check_against_measurements": {"summary": "This method failed its check, against 20 barriers for holes by photoemission on MoS₂ and WS₂ of one or more layers. A change of insulator was 1.31 eV off (root mean square), where 0.5 was allowed and predicting no change gives 1.28. The values were 1.0 eV off, and the worst, one each of TiO₂ and ZnO, 2.5 eV. Three changes of channel on silica were 0.95 eV off, against 0.57. Six conduction edges by internal photoemission were from 0.4 eV too low to 1.4 eV too high. These figures are from before hydrogen was tethered to the anions in the melt. The channel's gap, which the barrier for electrons subtracts, is unchecked, as are the density, the permittivity and the bonds.", "properties": {}}, "known_limit": "Where our DFT code holds a lanthanide's 4f shell in the core, it uses pslibrary's PAW files with an added f projector. That projector was set by agreement with VASP, so a repeat in VASP isn't wholly independent.", "caveats": ["The barriers rest on the dipoles of the film's faces, which the potential and the assumed amount of hydrogen set, and the standard errors leave that out. The potential feels no long-range field, and nothing keeps a film unpolarised. So a stack's barriers are for the film's middle, between faces whose own can differ by 2 eV. An insulator that is grown on a sheet may meet it quite differently, and its screening of the sheet's gap isn't included.", "A stack has a gap if r²SCAN gives it over 0.3 eV at its one k-point. The others are averaged in, and the mean is unsound if they are the majority.", "The learned potential treated Er as Y. DFT has Er with its 4f shell in the core, so the edges leave out any 4f levels.", "By our own rule, a cell is partly crystallised if its cations' strongest Bragg peak is over half a perfect crystal's. Glassy ones have 0.15 to 0.4 of it, and some lie between.", "The hybrid's gaps of these glasses can miss those of real films by about 2 eV either way. Silica's is 9.9 eV against a measured 8.9 (Afanas'ev and Stesmans, 2000).", "The quick quench leaves defects in some films, such as molecules of water, or silicon with under four anions."], "this_stack": {"electron_barrier_ev": 1.765, "hole_barrier_ev": 1.844, "r2scan_gap_at_one_k_point_ev": 2.387}, "mean_of_all_stacks": {"electron_barrier_ev": 1.552, "hole_barrier_ev": 2.058, "percent_with_a_gap": 100.0}, "partly_crystallised": false, "strongest_bragg_peak_of_the_cations": 0.339, "closest_pair_across_without_hydrogen": {"atoms": "S–O", "angstrom": 2.9}, "hydrogens_on_no_anion": 0, "oxygens_with_two_or_more_hydrogens": 1, "quench_ps": 15.0, "structure_from_learned_potential": {"lattice_angstrom": [[10.97, 0.0, 0.0], [-5.485, 9.5, 0.0], [0.0, 0.0, 24.303]], "sites_fractional": [["W", 0.1688, 0.6825, 0.0692], ["S", 0.8338, 0.3481, 0.0055], ["S", 0.8332, 0.3485, 0.134], ["W", 0.3349, 0.0168, 0.0703], ["S", 0.0006, 0.6834, 0.0055], ["S", 0.0021, 0.6844, 0.1317], ["W", 0.1675, 0.1834, 0.0711], ["S", 0.8308, 0.8477, 0.0076], ["S", 0.8349, 0.8489, 0.1355], ["W", 0.3339, 0.516, 0.0713], ["S", 1.0, 0.1808, 0.0068], ["S", 0.0005, 0.1831, 0.1353], ["W", 0.5009, 0.8487, 0.0712], ["S", 0.1677, 0.5147, 0.0059], ["S", 0.1658, 0.5167, 0.1349], ["W", 0.4999, 0.348, 0.0706], ["S", 0.168, 0.0181, 0.0066], ["S", 0.1677, 0.0161, 0.1347], ["W", 0.666, 0.6819, 0.0714], ["S", 0.3333, 0.3492, 0.0068], ["S", 0.3343, 0.3492, 0.1356], ["W", 0.8333, 0.0151, 0.0714], ["S", 0.5003, 0.6821, 0.007], ["S", 0.5, 0.6826, 0.1361], ["W", 0.667, 0.1815, 0.0702], ["S", 0.3358, 0.8503, 0.0059], ["S", 0.3328, 0.8499, 0.1343], ["W", 0.8331, 0.5142, 0.0696], ["S", 0.5008, 0.1825, 0.0059], ["S", 0.501, 0.1821, 0.1349], ["W", 0.0006, 0.851, 0.0699], ["S", 0.6663, 0.5158, 0.0063], ["S", 0.6668, 0.5145, 0.134], ["W", 0.0001, 0.3489, 0.0703], ["S", 0.6676, 0.0144, 0.0066], ["S", 0.6673, 0.0162, 0.1355], ["O", 0.9648, 0.2241, 0.4976], ["Er", 0.6349, 0.8061, 0.7842], ["O", 0.1637, 0.5413, 0.3747], ["O", 0.3192, 0.722, 0.6079], ["Er", 0.7908, 0.4196, 0.6564], ["O", 0.5423, 0.1047, 0.7977], ["O", 0.6165, 0.9648, 0.5315], ["O", 0.0303, 0.0361, 0.382], ["Ta", 0.1097, 0.3932, 0.7116], ["Er", 0.9135, 0.6328, 0.5294], ["Ta", 0.9619, 0.7674, 0.6605], ["Ta", 0.3059, 0.6813, 0.7763], ["O", 0.266, 0.0151, 0.4406], ["Er", 0.4053, 0.0113, 0.7286], ["O", 0.4393, 0.058, 0.6369], ["O", 0.1366, 0.6599, 0.5162], ["O", 0.5527, 0.6476, 0.5814], ["Ta", 0.0772, 0.3618, 0.3303], ["O", 0.3844, 0.3592, 0.5333], ["O", 0.3341, 0.9802, 0.5401], ["Ta", 0.6733, 0.7105, 0.3086], ["O", 0.935, 0.632, 0.7124], ["Ta", 0.9764, 0.8434, 0.8381], ["O", 0.1822, 0.9088, 0.6831], ["O", 0.7436, 0.0457, 0.741], ["O", 0.9781, 0.5364, 0.6012], ["O", 0.0665, 0.28, 0.3997], ["O", 0.9582, 0.9392, 0.9012], ["O", 0.6443, 0.4129, 0.7236], ["O", 0.3716, 0.1953, 0.7275], ["Ta", 0.1618, 0.5686, 0.5817], ["Ta", 0.9695, 0.0862, 0.4448], ["O", 0.0458, 0.7657, 0.4523], ["O", 0.9201, 0.2159, 0.2953], ["Ta", 0.2535, 0.9914, 0.6109], ["O", 0.912, 0.0716, 0.5976], ["Er", 0.9198, 0.5025, 0.7892], ["Er", 0.8082, 0.465, 0.3144], ["O", 0.2287, 0.3706, 0.295], ["O", 0.9837, 0.6778, 0.845], ["O", 0.37, 0.8222, 0.4451], ["O", 0.6765, 0.4523, 0.3916], ["Er", 0.0466, 0.4315, 0.4548], ["O", 0.5475, 0.8994, 0.3706], ["O", 0.2103, 0.1315, 0.6176], ["O", 0.985, 0.6618, 0.3286], ["O", 0.6254, 0.2015, 0.3501], ["O", 0.6317, 0.3576, 0.5887], ["O", 0.6973, 0.9753, 0.8498], ["O", 0.3987, 0.4121, 0.4173], ["O", 0.8341, 0.3033, 0.8316], ["O", 0.8602, 0.5368, 0.2281], ["O", 0.7119, 0.8698, 0.2701], ["O", 0.0713, 0.8289, 0.5875], ["O", 0.2684, 0.5871, 0.7035], ["O", 0.9973, 0.1849, 0.6996], ["Er", 0.5835, 0.1392, 0.5561], ["O", 0.1059, 0.9791, 0.7917], ["O", 0.7433, 0.1915, 0.6308], ["O", 0.4255, 0.6814, 0.8269], ["O", 0.6106, 0.7782, 0.4678], ["O", 0.6414, 0.5362, 0.2807], ["O", 0.5261, 0.2736, 0.4773], ["O", 0.5258, 0.017, 0.2691], ["O", 0.419, 0.2118, 0.2675], ["O", 0.4546, 0.43, 0.6441], ["O", 0.2602, 0.8274, 0.7912], ["O", 0.9267, 0.3786, 0.7144], ["O", 0.191, 0.9019, 0.8892], ["Ta", 0.4416, 0.0924, 0.3139], ["O", 0.2822, 0.9123, 0.3362], ["O", 0.7848, 0.7479, 0.3697], ["Ta", 0.3516, 0.234, 0.4475], ["Er", 0.3398, 0.7353, 0.3467], ["Ta", 0.5993, 0.9373, 0.447], ["O", 0.5263, 0.5966, 0.7348], ["Er", 0.4182, 0.3799, 0.3204], ["Er", 0.7161, 0.0496, 0.315], ["Ta", 0.7154, 0.1217, 0.8074], ["O", 0.125, 0.5074, 0.7863], ["O", 0.3803, 0.199, 0.3718], ["Er", 0.6102, 0.5992, 0.4306], ["Er", 0.4732, 0.6905, 0.657], ["O", 0.028, 0.4782, 0.2744], ["Ta", 0.8139, 0.0796, 0.6589], ["O", 0.7844, 0.0372, 0.4128], ["O", 0.2951, 0.7279, 0.2572], ["O", 0.461, 0.8268, 0.732], ["O", 0.2484, 0.3417, 0.7361], ["O", 0.9, 0.9304, 0.4925], ["Ta", 0.7079, 0.3164, 0.4286], ["Ta", 0.4695, 0.4017, 0.7176], ["O", 0.1695, 0.1684, 0.4811], ["Er", 0.7304, 0.8582, 0.5537], ["Er", 0.06, 0.8656, 0.3668], ["Er", 0.1258, 0.2469, 0.5595], ["Er", 0.0804, 0.7099, 0.2492], ["Er", 0.139, 0.1005, 0.7176], ["O", 0.6902, 0.5789, 0.5107], ["O", 0.8065, 0.6482, 0.6154], ["Ta", 0.2368, 0.8561, 0.4781], ["O", 0.8732, 0.3653, 0.386], ["O", 0.1919, 0.4631, 0.5281], ["O", 0.4972, 0.6307, 0.3426], ["O", 0.8371, 0.4218, 0.4864], ["Ta", 0.5505, 0.473, 0.5679], ["O", 0.6275, 0.1282, 0.4604], ["O", 0.1313, 0.405, 0.6312], ["O", 0.8058, 0.7758, 0.8053], ["O", 0.0487, 0.8884, 0.27], ["O", 0.9268, 0.9003, 0.6881], ["O", 0.6721, 0.8925, 0.6456], ["H", 0.0704, 0.9766, 0.2536], ["H", 0.3732, 0.8162, 0.2439], ["H", 0.9939, 0.418, 0.2424], ["H", 0.7878, 0.5491, 0.2112], ["H", 0.242, 0.8555, 0.8271], ["H", 0.2365, 0.9903, 0.909], ["H", 0.1679, 0.8297, 0.9169], ["H", 0.8836, 0.9619, 0.9018]]}, "structure_after_r2scan": {"lattice_angstrom": [[10.97, 0.0, 0.0], [-5.485, 9.5, 0.0], [0.0, 0.0, 24.303]], "sites_fractional": [["W", 0.1892, 0.7235, 0.0744], ["S", 0.8544, 0.3895, 0.0098], ["S", 0.8543, 0.3882, 0.1385], ["W", 0.355, 0.0572, 0.075], ["S", 0.0216, 0.724, 0.0102], ["S", 0.0237, 0.7255, 0.1383], ["W", 0.1882, 0.2238, 0.0752], ["S", 0.8528, 0.8901, 0.0118], ["S", 0.8555, 0.8904, 0.1405], ["W", 0.3548, 0.5567, 0.0754], ["S", 0.0207, 0.222, 0.0105], ["S", 0.0219, 0.2244, 0.14], ["W", 0.5218, 0.89, 0.0757], ["S", 0.1889, 0.5565, 0.01], ["S", 0.1869, 0.5559, 0.1393], ["W", 0.521, 0.3893, 0.075], ["S", 0.1883, 0.0576, 0.0103], ["S", 0.1884, 0.0572, 0.1398], ["W", 0.6877, 0.7236, 0.0759], ["S", 0.3548, 0.3903, 0.0107], ["S", 0.355, 0.3898, 0.14], ["W", 0.8544, 0.0568, 0.0759], ["S", 0.5217, 0.7236, 0.0111], ["S", 0.5208, 0.723, 0.1406], ["W", 0.6877, 0.2225, 0.0746], ["S", 0.3564, 0.8907, 0.0105], ["S", 0.354, 0.8903, 0.1397], ["W", 0.8549, 0.5561, 0.0747], ["S", 0.5211, 0.2233, 0.0101], ["S", 0.522, 0.223, 0.1397], ["W", 0.0217, 0.8915, 0.0748], ["S", 0.6879, 0.5573, 0.0107], ["S", 0.6877, 0.5558, 0.1391], ["W", 0.0212, 0.3895, 0.0744], ["S", 0.6881, 0.0554, 0.0107], ["S", 0.688, 0.0573, 0.1403], ["O", 0.9581, 0.2132, 0.4963], ["Er", 0.6241, 0.7909, 0.7775], ["O", 0.1646, 0.5306, 0.3769], ["O", 0.3143, 0.7054, 0.6035], ["Er", 0.7871, 0.4067, 0.652], ["O", 0.5347, 0.0884, 0.7933], ["O", 0.6037, 0.9468, 0.5326], ["O", 0.0219, 0.0255, 0.3814], ["Ta", 0.103, 0.3776, 0.7075], ["Er", 0.9071, 0.617, 0.5273], ["Ta", 0.9585, 0.7519, 0.657], ["Ta", 0.296, 0.6689, 0.771], ["O", 0.2563, 0.9944, 0.4366], ["Er", 0.3968, 0.9986, 0.7256], ["O", 0.4333, 0.0471, 0.6357], ["O", 0.1266, 0.6393, 0.5121], ["O", 0.5496, 0.6328, 0.581], ["Ta", 0.0785, 0.3532, 0.3302], ["O", 0.3806, 0.3471, 0.5305], ["O", 0.3318, 0.9763, 0.5383], ["Ta", 0.6851, 0.7113, 0.3117], ["O", 0.9317, 0.6151, 0.7086], ["Ta", 0.9577, 0.8207, 0.8313], ["O", 0.1776, 0.8985, 0.6811], ["O", 0.7339, 0.0266, 0.7377], ["O", 0.9731, 0.5215, 0.5983], ["O", 0.0589, 0.2686, 0.3996], ["O", 0.9248, 0.8986, 0.8965], ["O", 0.6397, 0.3969, 0.7189], ["O", 0.3624, 0.1794, 0.7269], ["Ta", 0.1557, 0.5519, 0.5776], ["Ta", 0.9585, 0.0736, 0.4439], ["O", 0.0346, 0.7588, 0.4568], ["O", 0.9197, 0.2109, 0.2946], ["Ta", 0.2477, 0.9827, 0.609], ["O", 0.9045, 0.0595, 0.594], ["Er", 0.911, 0.4821, 0.7836], ["Er", 0.8162, 0.4692, 0.3178], ["O", 0.2351, 0.3644, 0.2978], ["O", 0.9699, 0.6576, 0.8371], ["O", 0.3613, 0.8072, 0.4469], ["O", 0.6703, 0.4412, 0.3907], ["Er", 0.0394, 0.4196, 0.4534], ["O", 0.5329, 0.9022, 0.3712], ["O", 0.1997, 0.1196, 0.6163], ["O", 0.9924, 0.6554, 0.3382], ["O", 0.6135, 0.1862, 0.3543], ["O", 0.63, 0.3437, 0.5846], ["O", 0.6852, 0.9529, 0.8448], ["O", 0.3982, 0.4027, 0.415], ["O", 0.8289, 0.2851, 0.8262], ["O", 0.8793, 0.5564, 0.2343], ["O", 0.7163, 0.8735, 0.2775], ["O", 0.071, 0.8147, 0.5848], ["O", 0.2617, 0.5717, 0.6992], ["O", 0.989, 0.1677, 0.6972], ["Er", 0.5769, 0.1232, 0.5565], ["O", 0.0869, 0.9649, 0.7876], ["O", 0.7355, 0.1771, 0.6279], ["O", 0.4177, 0.6668, 0.8197], ["O", 0.6034, 0.7673, 0.4667], ["O", 0.6495, 0.5349, 0.2836], ["O", 0.5154, 0.2563, 0.4728], ["O", 0.5309, 0.0162, 0.2689], ["O", 0.4266, 0.2096, 0.2676], ["O", 0.4483, 0.4054, 0.6405], ["O", 0.2525, 0.8177, 0.7864], ["O", 0.9181, 0.3612, 0.7096], ["O", 0.1704, 0.8862, 0.8856], ["Ta", 0.4369, 0.0813, 0.313], ["O", 0.2686, 0.8962, 0.3278], ["O", 0.786, 0.7369, 0.3752], ["Ta", 0.3423, 0.221, 0.444], ["Er", 0.3417, 0.7198, 0.3482], ["Ta", 0.5882, 0.926, 0.4476], ["O", 0.5192, 0.5822, 0.7286], ["Er", 0.4262, 0.3754, 0.3209], ["Er", 0.7147, 0.0498, 0.3186], ["Ta", 0.7064, 0.1029, 0.8037], ["O", 0.1161, 0.4935, 0.7812], ["O", 0.363, 0.1834, 0.3685], ["Er", 0.6062, 0.5894, 0.4302], ["Er", 0.4661, 0.6791, 0.6535], ["O", 0.0311, 0.479, 0.279], ["Ta", 0.8077, 0.0652, 0.6554], ["O", 0.7731, 0.0225, 0.4115], ["O", 0.3, 0.7149, 0.2601], ["O", 0.4504, 0.8132, 0.7262], ["O", 0.2398, 0.325, 0.7321], ["O", 0.8895, 0.9203, 0.4922], ["Ta", 0.701, 0.3042, 0.4278], ["Ta", 0.4645, 0.386, 0.7141], ["O", 0.1619, 0.1533, 0.4799], ["Er", 0.7193, 0.8437, 0.5518], ["Er", 0.0599, 0.8602, 0.3728], ["Er", 0.118, 0.2327, 0.5562], ["Er", 0.094, 0.7188, 0.2617], ["Er", 0.1314, 0.0857, 0.714], ["O", 0.6862, 0.5662, 0.5083], ["O", 0.8039, 0.6307, 0.6122], ["Ta", 0.2286, 0.8432, 0.4798], ["O", 0.8664, 0.3527, 0.3846], ["O", 0.1865, 0.446, 0.5246], ["O", 0.5066, 0.6307, 0.3451], ["O", 0.8351, 0.4133, 0.4843], ["Ta", 0.5467, 0.4585, 0.5652], ["O", 0.6278, 0.1192, 0.4639], ["O", 0.1236, 0.3876, 0.6273], ["O", 0.7899, 0.7547, 0.7963], ["O", 0.0152, 0.8653, 0.2776], ["O", 0.9231, 0.8866, 0.6825], ["O", 0.6655, 0.8766, 0.6434], ["H", 0.0325, 0.9556, 0.2648], ["H", 0.3793, 0.8033, 0.2474], ["H", 0.9944, 0.425, 0.2456], ["H", 0.8081, 0.575, 0.2203], ["H", 0.232, 0.8437, 0.8223], ["H", 0.2082, 0.9746, 0.9052], ["H", 0.1424, 0.814, 0.9135], ["H", 0.8496, 0.9208, 0.8952]]}, "definitions": "The barrier for holes is the channel's valence edge less the insulator's, and that for electrons is the insulator's conduction edge less the channel's. By our own rule, the glass's valence edge passes over one filled level for every 20 anions, which in oxides usually puts it 0.2 to 0.7 eV under the highest, and with nitrogen can put it further. Its conduction edge passes over up to as many empty levels that are spread over fewer than ten atoms.", "run_times": ["r²SCAN and HSE06 on the channel in our DFT code, 2 runs (3 to 12 atoms): 22 to 28 s each on 16 vCPUs (AMD EPYC, Intel Xeon).", "melt, quench and vibrations of the glass with PET-MAD, 6 runs (96 atoms): 819 to 1,031 s each on 4 vCPUs (Intel Xeon).", "r²SCAN relaxation of the glass in our DFT code, 6 runs (96 atoms): 144 to 791 s each on 16 vCPUs (AMD EPYC, Intel Xeon).", "levels of the glass in our DFT code, once with HSE06 and twice with dielectric-dependent PBE0, 6 runs (96 atoms): 209 to 1,172 s each on 16 vCPUs (AMD EPYC, Intel Xeon).", "melt and quench of the film with PET-MAD, 16 runs (120 atoms): 681 to 2,093 s each on 4 vCPUs (AMD EPYC, Intel Xeon).", "relaxation of the sheet on the film with PET-MAD and D3, 16 runs (156 atoms): 253 to 636 s each on 4 vCPUs (AMD EPYC, Intel Xeon).", "r²SCAN+rVV10 relaxation of the stack in our DFT code, 16 runs (156 atoms): 68 to 209 s each on 16 vCPUs (AMD EPYC, Intel Xeon)."]}